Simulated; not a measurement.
{"material": "amorphous Hf₀.₉Sr₀.₁O₁.₆₃N₀.₁₈ on 4H-SiC", "family": "amorphous insulators on GaN and silicon carbide", "design": {"channel": "4H-SiC", "host": "Hf", "guest": "Sr", "share": 0.1, "nitrogen": 0.1}, "what": "one periodic stack of amorphous Hf₀.₉Sr₀.₁O₁.₆₃N₀.₁₈ and 4H-SiC(0001), with two interfaces", "formula": "Hf31Sr3C120H24N8O65Si120", "method": "Quenched from the melt with the learned potential PET-MAD, and partly relaxed in r²SCAN with the channel's inner planes held. The barriers use this stack's line-up, HSE06 edges for the channel, and dielectric-dependent PBE0 edges for the vibrating glass. The channel is two mirrored halves, whose backs are capped with hydrogen and face each other across a gap.", "check_against_measurements": {"summary": "Barriers for holes were compared with 18 photoemission values from three groups, mostly of simple oxides on GaN. A change of insulator within one group's values was 0.63 eV off, against 1.03 eV for predicting no change, but among the metal oxides alone it was hardly better than predicting no change. Barriers for electrons failed the same check (1.6 eV off, no better than no change), and oxynitrides, the interface's own dipole and the other properties are unchecked.", "properties": {"barrier for holes": {"bar": "missed, with an error in a change of 0.63 eV, where 0.5 was allowed and predicting no change gives 1.03", "least_change_taken_as_resolved": "0.65 eV"}}, "failed": {"barrier for electrons": "an error in a change of 1.63 eV, against a bar of 0.50 and 1.60 for predicting no change"}}, "known_limit": "Against 12 measured cases on GaN and SiC, ten of this method's conduction edges were within about 0.8 eV, as often high as low. MgO's was about 3 eV too low, and that of an oxide of Al and Ti 1.5 eV too high. So a change in the barrier for electrons between insulators was no better than predicting none.", "caveats": ["By our own rule, a cell is partly crystallised if its cations' strongest Bragg peak is over half a perfect crystal's. Glassy ones have 0.15 to 0.4 of it, and some lie between.", "The hybrid's gaps of these glasses can miss those of real films by about 2 eV either way. Silica's is 9.9 eV against a measured 8.9 (Afanas'ev and Stesmans, 2000), and MgO's barriers on GaN are 2.3 eV for holes and 0.1 for electrons, against a measured 1.2 and 2.8 (Supardan and colleagues, 2019)."], "against_photoemission": "This very pair wasn't compared. In the check's HfO₂ on 4H-SiC, the insulator's conduction edge over the channel's valence edge is 0.23 eV above one group's measured value, and the barrier for holes is 0.57 eV above one group's measured value. Nitrogen moves the valence edge, and this design may miss by another amount.", "quench_ps": 13.8, "partly_crystallised": false, "strongest_bragg_peak_of_the_cations": 0.381, "barriers_ev": {"electrons": 0.766, "holes": 1.383}, "r2scan_gap_at_one_k_point_ev": 2.771, "largest_force_left_ev_angstrom": 0.057, "structure_from_learned_potential": {"lattice_angstrom": [[9.228, 5.328, 0.0], [-9.228, 5.328, 0.0], [0.0, 0.0, 44.13]], "sites_fractional": [["Si", 0.0047, 0.5059, 0.6212], ["Si", 0.1687, 0.8398, 0.6203], ["Si", 0.0037, 0.0073, 0.6211], ["Si", 0.167, 0.339, 0.6228], ["Si", 0.3385, 0.6725, 0.6207], ["Si", 0.3393, 0.1718, 0.6201], ["Si", 0.501, 0.5037, 0.6208], ["Si", 0.6722, 0.8377, 0.6192], ["Si", 0.5026, 0.002, 0.62], ["Si", 0.6666, 0.3346, 0.6223], ["Si", 0.8304, 0.6663, 0.6205], ["Si", 0.8344, 0.17, 0.6217], ["C", 0.1706, 0.6724, 0.6072], ["C", 0.3354, 0.0029, 0.6063], ["C", 0.1709, 0.1732, 0.6075], ["C", 0.3336, 0.5031, 0.6075], ["C", 0.5032, 0.836, 0.6062], ["C", 0.504, 0.3382, 0.6068], ["C", 0.6675, 0.6684, 0.606], ["C", 0.8377, 0.0057, 0.6066], ["C", 0.6686, 0.1705, 0.6073], ["C", 0.8348, 0.5008, 0.6077], ["C", 0.999, 0.836, 0.6074], ["C", 0.0013, 0.3375, 0.6075], ["Si", 0.1674, 0.6676, 0.5639], ["Si", 0.3335, 0.0003, 0.5636], ["Si", 0.1673, 0.1682, 0.5643], ["Si", 0.333, 0.5001, 0.5642], ["Si", 0.5002, 0.8335, 0.5636], ["Si", 0.5008, 0.3342, 0.5639], ["Si", 0.6667, 0.6667, 0.5635], ["Si", 0.8344, 0.0013, 0.5638], ["Si", 0.6672, 0.1678, 0.5641], ["Si", 0.8332, 0.4994, 0.5642], ["Si", 0.9995, 0.8338, 0.5641], ["Si", 0.0001, 0.334, 0.5643], ["C", 0.1667, 0.5, 0.5498], ["C", 0.3333, 0.8333, 0.5498], ["C", 0.1667, 1.0, 0.5498], ["C", 0.3333, 0.3333, 0.5498], ["C", 0.5, 0.6667, 0.5498], ["C", 0.5, 0.1667, 0.5498], ["C", 0.6667, 0.5, 0.5498], ["C", 0.8333, 0.8333, 0.5498], ["C", 0.6667, 1.0, 0.5498], ["C", 0.8333, 0.3333, 0.5498], ["C", 0.0, 0.6667, 0.5498], ["C", 0.0, 0.1667, 0.5498], ["Si", 0.1667, 0.5, 0.5069], ["Si", 0.3333, 0.8333, 0.5069], ["Si", 0.1667, 1.0, 0.5069], ["Si", 0.3333, 0.3333, 0.5069], ["Si", 0.5, 0.6667, 0.5069], ["Si", 0.5, 0.1667, 0.5069], ["Si", 0.6667, 0.5, 0.5069], ["Si", 0.8333, 0.8333, 0.5069], ["Si", 0.6667, 1.0, 0.5069], ["Si", 0.8333, 0.3333, 0.5069], ["Si", 0.0, 0.6667, 0.5069], ["Si", 0.0, 0.1667, 0.5069], ["C", 0.1667, 0.6667, 0.4926], ["C", 0.3333, 0.0, 0.4926], ["C", 0.1667, 0.1667, 0.4926], ["C", 0.3333, 0.5, 0.4926], ["C", 0.5, 0.8333, 0.4926], ["C", 0.5, 0.3333, 0.4926], ["C", 0.6667, 0.6667, 0.4926], ["C", 0.8333, 0.0, 0.4926], ["C", 0.6667, 0.1667, 0.4926], ["C", 0.8333, 0.5, 0.4926], ["C", 0.0, 0.8333, 0.4926], ["C", 0.0, 0.3333, 0.4926], ["Si", 0.1667, 0.6667, 0.4498], ["Si", 0.3333, 0.0, 0.4498], ["Si", 0.1667, 0.1667, 0.4498], ["Si", 0.3333, 0.5, 0.4498], ["Si", 0.5, 0.8333, 0.4498], ["Si", 0.5, 0.3333, 0.4498], ["Si", 0.6667, 0.6667, 0.4498], ["Si", 0.8333, 0.0, 0.4498], ["Si", 0.6667, 0.1667, 0.4498], ["Si", 0.8333, 0.5, 0.4498], ["Si", 0.0, 0.8333, 0.4498], ["Si", 0.0, 0.3333, 0.4498], ["C", 1.0, 0.5, 0.4357], ["C", 0.1667, 0.8333, 0.4357], ["C", 0.0, 0.0, 0.4357], ["C", 0.1667, 0.3333, 0.4357], ["C", 0.3333, 0.6667, 0.4357], ["C", 0.3333, 0.1667, 0.4357], ["C", 0.5, 0.5, 0.4357], ["C", 0.6667, 0.8333, 0.4357], ["C", 0.5, 1.0, 0.4357], ["C", 0.6667, 0.3333, 0.4357], ["C", 0.8333, 0.6667, 0.4357], ["C", 0.8333, 0.1667, 0.4357], ["Si", 1.0, 0.5, 0.3928], ["Si", 0.1667, 0.8333, 0.3928], ["Si", 0.0, 0.0, 0.3928], ["Si", 0.1667, 0.3333, 0.3928], ["Si", 0.3333, 0.6667, 0.3928], ["Si", 0.3333, 0.1667, 0.3928], ["Si", 0.5, 0.5, 0.3928], ["Si", 0.6667, 0.8333, 0.3928], ["Si", 0.5, 1.0, 0.3928], ["Si", 0.6667, 0.3333, 0.3928], ["Si", 0.8333, 0.6667, 0.3928], ["Si", 0.8333, 0.1667, 0.3928], ["C", 0.1667, 0.6667, 0.3785], ["C", 0.3333, 0.0, 0.3785], ["C", 0.1667, 0.1667, 0.3785], ["C", 0.3333, 0.5, 0.3785], ["C", 0.5, 0.8333, 0.3785], ["C", 0.5, 0.3333, 0.3785], ["C", 0.6667, 0.6667, 0.3785], ["C", 0.8333, 0.0, 0.3785], ["C", 0.6667, 0.1667, 0.3785], ["C", 0.8333, 0.5, 0.3785], ["C", 0.0, 0.8333, 0.3785], ["C", 0.0, 0.3333, 0.3785], ["H", 0.1667, 0.6667, 0.3542], ["H", 0.3333, 0.0, 0.3542], ["H", 0.1667, 0.1667, 0.3542], ["H", 0.3333, 0.5, 0.3542], ["H", 0.5, 0.8333, 0.3542], ["H", 0.5, 0.3333, 0.3542], ["H", 0.6667, 0.6667, 0.3542], ["H", 0.8333, 0.0, 0.3542], ["H", 0.6667, 0.1667, 0.3542], ["H", 0.8333, 0.5, 0.3542], ["H", 0.0, 0.8333, 0.3542], ["H", 0.0, 0.3333, 0.3542], ["Si", 0.9995, 0.5018, 0.0004], ["Si", 0.1665, 0.8317, 0.0005], ["Si", 0.002, 0.9975, 0.0021], ["Si", 0.159, 0.3297, 0.0004], ["Si", 0.3303, 0.666, 0.9991], ["Si", 0.3306, 0.1678, 0.9999], ["Si", 0.4963, 0.4992, 0.9983], ["Si", 0.668, 0.8423, 0.9967], ["Si", 0.4956, 0.0012, 0.0009], ["Si", 0.6661, 0.3324, 0.0002], ["Si", 0.8331, 0.665, 0.998], ["Si", 0.8304, 0.1664, 0.9995], ["C", 0.1663, 0.666, 0.0146], ["C", 0.3299, 0.001, 0.0144], ["C", 0.165, 0.167, 0.0151], ["C", 0.33, 0.4984, 0.0133], ["C", 0.4986, 0.8332, 0.0129], ["C", 0.4997, 0.3348, 0.0135], ["C", 0.6658, 0.6696, 0.0109], ["C", 0.8342, 0.0017, 0.0137], ["C", 0.6655, 0.1662, 0.0145], ["C", 0.8324, 0.5008, 0.0139], ["C", 0.9977, 0.8289, 0.0144], ["C", 0.9956, 0.3333, 0.014], ["Si", 0.1668, 0.6665, 0.0572], ["Si", 0.3326, 0.0003, 0.0571], ["Si", 0.1666, 0.167, 0.0575], ["Si", 0.3329, 0.4998, 0.0566], ["Si", 0.4999, 0.833, 0.0564], ["Si", 0.5, 0.3338, 0.0567], ["Si", 0.6666, 0.6675, 0.0557], ["Si", 0.833, 0.0001, 0.0568], ["Si", 0.6668, 0.1667, 0.0571], ["Si", 0.8333, 0.5005, 0.0569], ["Si", 0.9992, 0.8319, 0.0572], ["Si", 0.999, 0.3332, 0.0571], ["C", 0.1667, 0.5, 0.0712], ["C", 0.3333, 0.8333, 0.0712], ["C", 0.1667, 1.0, 0.0712], ["C", 0.3333, 0.3333, 0.0712], ["C", 0.5, 0.6667, 0.0712], ["C", 0.5, 0.1667, 0.0712], ["C", 0.6667, 0.5, 0.0712], ["C", 0.8333, 0.8333, 0.0712], ["C", 0.6667, 1.0, 0.0712], ["C", 0.8333, 0.3333, 0.0712], ["C", 0.0, 0.6667, 0.0712], ["C", 0.0, 0.1667, 0.0712], ["Si", 0.1667, 0.5, 0.1141], ["Si", 0.3333, 0.8333, 0.1141], ["Si", 0.1667, 1.0, 0.1141], ["Si", 0.3333, 0.3333, 0.1141], ["Si", 0.5, 0.6667, 0.1141], ["Si", 0.5, 0.1667, 0.1141], ["Si", 0.6667, 0.5, 0.1141], ["Si", 0.8333, 0.8333, 0.1141], ["Si", 0.6667, 1.0, 0.1141], ["Si", 0.8333, 0.3333, 0.1141], ["Si", 0.0, 0.6667, 0.1141], ["Si", 0.0, 0.1667, 0.1141], ["C", 0.1667, 0.6667, 0.1284], ["C", 0.3333, 0.0, 0.1284], ["C", 0.1667, 0.1667, 0.1284], ["C", 0.3333, 0.5, 0.1284], ["C", 0.5, 0.8333, 0.1284], ["C", 0.5, 0.3333, 0.1284], ["C", 0.6667, 0.6667, 0.1284], ["C", 0.8333, 0.0, 0.1284], ["C", 0.6667, 0.1667, 0.1284], ["C", 0.8333, 0.5, 0.1284], ["C", 0.0, 0.8333, 0.1284], ["C", 0.0, 0.3333, 0.1284], ["Si", 0.1667, 0.6667, 0.1712], ["Si", 0.3333, 0.0, 0.1712], ["Si", 0.1667, 0.1667, 0.1712], ["Si", 0.3333, 0.5, 0.1712], ["Si", 0.5, 0.8333, 0.1712], ["Si", 0.5, 0.3333, 0.1712], ["Si", 0.6667, 0.6667, 0.1712], ["Si", 0.8333, 0.0, 0.1712], ["Si", 0.6667, 0.1667, 0.1712], ["Si", 0.8333, 0.5, 0.1712], ["Si", 0.0, 0.8333, 0.1712], ["Si", 0.0, 0.3333, 0.1712], ["C", 1.0, 0.5, 0.1853], ["C", 0.1667, 0.8333, 0.1853], ["C", 0.0, 0.0, 0.1853], ["C", 0.1667, 0.3333, 0.1853], ["C", 0.3333, 0.6667, 0.1853], ["C", 0.3333, 0.1667, 0.1853], ["C", 0.5, 0.5, 0.1853], ["C", 0.6667, 0.8333, 0.1853], ["C", 0.5, 1.0, 0.1853], ["C", 0.6667, 0.3333, 0.1853], ["C", 0.8333, 0.6667, 0.1853], ["C", 0.8333, 0.1667, 0.1853], ["Si", 1.0, 0.5, 0.2282], ["Si", 0.1667, 0.8333, 0.2282], ["Si", 0.0, 0.0, 0.2282], ["Si", 0.1667, 0.3333, 0.2282], ["Si", 0.3333, 0.6667, 0.2282], ["Si", 0.3333, 0.1667, 0.2282], ["Si", 0.5, 0.5, 0.2282], ["Si", 0.6667, 0.8333, 0.2282], ["Si", 0.5, 1.0, 0.2282], ["Si", 0.6667, 0.3333, 0.2282], ["Si", 0.8333, 0.6667, 0.2282], ["Si", 0.8333, 0.1667, 0.2282], ["C", 0.1667, 0.6667, 0.2425], ["C", 0.3333, 0.0, 0.2425], ["C", 0.1667, 0.1667, 0.2425], ["C", 0.3333, 0.5, 0.2425], ["C", 0.5, 0.8333, 0.2425], ["C", 0.5, 0.3333, 0.2425], ["C", 0.6667, 0.6667, 0.2425], ["C", 0.8333, 0.0, 0.2425], ["C", 0.6667, 0.1667, 0.2425], ["C", 0.8333, 0.5, 0.2425], ["C", 0.0, 0.8333, 0.2425], ["C", 0.0, 0.3333, 0.2425], ["H", 0.1667, 0.6667, 0.2668], ["H", 0.3333, 0.0, 0.2668], ["H", 0.1667, 0.1667, 0.2668], ["H", 0.3333, 0.5, 0.2668], ["H", 0.5, 0.8333, 0.2668], ["H", 0.5, 0.3333, 0.2668], ["H", 0.6667, 0.6667, 0.2668], ["H", 0.8333, 0.0, 0.2668], ["H", 0.6667, 0.1667, 0.2668], ["H", 0.8333, 0.5, 0.2668], ["H", 0.0, 0.8333, 0.2668], ["H", 0.0, 0.3333, 0.2668], ["O", 0.1111, 0.1432, 0.7694], ["Hf", 0.5149, 0.6349, 0.7523], ["Hf", 0.7133, 0.0531, 0.7501], ["Hf", 0.1803, 0.529, 0.691], ["O", 0.8845, 0.9252, 0.7902], ["Hf", 0.5714, 0.3284, 0.8753], ["O", 0.3227, 0.1811, 0.9633], ["O", 0.9974, 0.6615, 0.9111], ["O", 0.3972, 0.2903, 0.9011], ["O", 0.8899, 0.8869, 0.9138], ["O", 0.2248, 0.9297, 0.7927], ["O", 0.8508, 0.1474, 0.8381], ["O", 0.3301, 0.4599, 0.7651], ["O", 0.838, 0.1677, 0.6588], ["Hf", 0.7196, 0.5186, 0.8164], ["O", 0.2747, 0.4823, 0.9103], ["O", 0.677, 0.8383, 0.6559], ["O", 0.6544, 0.3305, 0.6606], ["O", 0.9707, 0.764, 0.7672], ["Hf", 0.3762, 0.4054, 0.8099], ["O", 0.0622, 0.4965, 0.7732], ["O", 0.8408, 0.6574, 0.9597], ["O", 0.3127, 0.6573, 0.9618], ["O", 0.3904, 0.5899, 0.8329], ["Hf", 0.0421, 0.8473, 0.9321], ["O", 0.0554, 0.3447, 0.7146], ["Hf", 0.5516, 0.1394, 0.6916], ["Hf", 0.5825, 0.2777, 0.7586], ["O", 0.619, 0.6616, 0.712], ["O", 0.5442, 0.45, 0.8437], ["O", 0.8123, 0.7194, 0.8331], ["O", 0.1626, 0.8242, 0.9637], ["Hf", 0.2013, 0.0353, 0.687], ["O", 0.1335, 0.8065, 0.8504], ["O", 0.0009, 0.5059, 0.9626], ["O", 0.5665, 0.8299, 0.7665], ["Hf", 0.4091, 0.0647, 0.8111], ["Hf", 0.989, 0.1203, 0.8112], ["O", 0.4924, 0.9247, 0.9026], ["N", 0.759, 0.3693, 0.8465], ["O", 0.3505, 0.1674, 0.6571], ["Hf", 0.9471, 0.5793, 0.7522], ["O", 0.2023, 0.9579, 0.9023], ["Hf", 0.8447, 0.2636, 0.8739], ["Hf", 0.2418, 0.4867, 0.8637], ["O", 0.1414, 0.3166, 0.9631], ["N", 0.3984, 0.1182, 0.8572], ["Hf", 0.6407, 0.4997, 0.6887], ["O", 0.1447, 0.3349, 0.8062], ["Hf", 0.8165, 0.4682, 0.9322], ["Sr", 0.6221, 0.8119, 0.8234], ["Sr", 0.3273, 0.8431, 0.7474], ["O", 0.1585, 0.8482, 0.6579], ["Hf", 0.3082, 0.3255, 0.9372], ["Hf", 0.2195, 0.1254, 0.8747], ["Hf", 0.3429, 0.9036, 0.8729], ["O", 0.6793, 0.8707, 0.9597], ["Hf", 0.1653, 0.5755, 0.9297], ["N", 0.0384, 0.4336, 0.8499], ["Hf", 0.9978, 0.6873, 0.6862], ["O", 0.9562, 0.6011, 0.8176], ["O", 0.6963, 0.5046, 0.9032], ["O", 0.5359, 0.3304, 0.7161], ["O", 0.6963, 0.2086, 0.7258], ["O", 0.0742, 0.0235, 0.8384], ["O", 0.2213, 0.668, 0.8851], ["O", 0.8251, 0.1585, 0.9615], ["O", 0.1549, 0.3481, 0.6601], ["O", 0.675, 0.2468, 0.9053], ["O", 0.5506, 0.9448, 0.7113], ["Hf", 0.9726, 0.1539, 0.6893], ["O", 0.0122, 0.9885, 0.9648], ["O", 0.4797, 0.4911, 0.9606], ["O", 0.96, 0.4178, 0.9071], ["N", 0.7711, 0.424, 0.7778], ["O", 0.8189, 0.6468, 0.6581], ["O", 0.0254, 0.5316, 0.6589], ["O", 0.4454, 0.9122, 0.8343], ["O", 0.3663, 0.6343, 0.7171], ["O", 0.5893, 0.5799, 0.789], ["O", 0.5404, 0.0776, 0.7742], ["O", 0.4942, 0.0126, 0.9644], ["O", 0.8011, 0.0904, 0.9028], ["Hf", 0.0174, 0.8283, 0.8142], ["Hf", 0.9143, 0.3747, 0.8079], ["N", 0.1083, 0.6395, 0.7166], ["O", 0.2572, 0.3117, 0.8525], ["O", 0.1376, 0.1427, 0.7122], ["O", 0.0353, 0.8641, 0.7102], ["Hf", 0.9841, 0.9623, 0.7462], ["Hf", 0.1052, 0.3306, 0.7595], ["Hf", 0.0109, 0.6021, 0.8651], ["O", 0.3469, 0.6771, 0.659], ["O", 0.0191, 0.0264, 0.6586], ["O", 0.6787, 0.3347, 0.9632], ["N", 0.8469, 0.0111, 0.7232], ["Hf", 0.9332, 0.074, 0.9331], ["O", 0.5071, 0.9999, 0.6568], ["O", 0.5073, 0.5091, 0.6578], ["O", 0.8243, 0.5597, 0.7142], ["Hf", 0.5321, 0.7803, 0.6878], ["Sr", 0.6405, 0.6875, 0.9238], ["Hf", 0.6299, 0.0684, 0.9311], ["N", 0.4513, 0.2684, 0.7933], ["N", 0.8833, 0.2016, 0.7776], ["O", 0.3593, 0.0389, 0.712], ["O", 0.1182, 0.1766, 0.9104]]}, "structure_after_r2scan": {"lattice_angstrom": [[9.228, 5.328, 0.0], [-9.228, 5.328, 0.0], [0.0, 0.0, 44.13]], "sites_fractional": [["Si", 0.0044, 0.5028, 0.6211], ["Si", 0.1687, 0.8374, 0.6205], ["Si", 0.0034, 0.0035, 0.6214], ["Si", 0.1659, 0.3346, 0.6226], ["Si", 0.3379, 0.6692, 0.6211], ["Si", 0.3378, 0.1692, 0.6204], ["Si", 0.5012, 0.5017, 0.6214], ["Si", 0.6713, 0.8353, 0.6198], ["Si", 0.5012, 0.9994, 0.6199], ["Si", 0.666, 0.3308, 0.622], ["Si", 0.8303, 0.6633, 0.6208], ["Si", 0.8335, 0.1668, 0.622], ["C", 0.1707, 0.6703, 0.6073], ["C", 0.3346, 0.001, 0.6062], ["C", 0.1697, 0.1697, 0.6074], ["C", 0.3335, 0.5002, 0.6077], ["C", 0.5024, 0.8335, 0.6064], ["C", 0.5031, 0.3359, 0.607], ["C", 0.6675, 0.6666, 0.6064], ["C", 0.8371, 0.0029, 0.6069], ["C", 0.6682, 0.1674, 0.6071], ["C", 0.8344, 0.4983, 0.6077], ["C", 0.9987, 0.8332, 0.6076], ["C", 0.0003, 0.3345, 0.6075], ["Si", 0.1677, 0.6674, 0.5641], ["Si", 0.3333, 0.9999, 0.5637], ["Si", 0.1671, 0.1676, 0.5643], ["Si", 0.3331, 0.4996, 0.5644], ["Si", 0.5, 0.8329, 0.5638], ["Si", 0.5007, 0.3339, 0.5641], ["Si", 0.6667, 0.6664, 0.5638], ["Si", 0.8343, 0.0008, 0.5641], ["Si", 0.6673, 0.1672, 0.5642], ["Si", 0.8331, 0.499, 0.5643], ["Si", 0.9993, 0.8333, 0.5642], ["Si", 0.9998, 0.3333, 0.5644], ["C", 0.1667, 0.5, 0.5498], ["C", 0.3333, 0.8333, 0.5498], ["C", 0.1667, 1.0, 0.5498], ["C", 0.3333, 0.3333, 0.5498], ["C", 0.5, 0.6667, 0.5498], ["C", 0.5, 0.1667, 0.5498], ["C", 0.6667, 0.5, 0.5498], ["C", 0.8333, 0.8333, 0.5498], ["C", 0.6667, 1.0, 0.5498], ["C", 0.8333, 0.3333, 0.5498], ["C", 0.0, 0.6667, 0.5498], ["C", 0.0, 0.1667, 0.5498], ["Si", 0.1667, 0.5, 0.5069], ["Si", 0.3333, 0.8333, 0.5069], ["Si", 0.1667, 1.0, 0.5069], ["Si", 0.3333, 0.3333, 0.5069], ["Si", 0.5, 0.6667, 0.5069], ["Si", 0.5, 0.1667, 0.5069], ["Si", 0.6667, 0.5, 0.5069], ["Si", 0.8333, 0.8333, 0.5069], ["Si", 0.6667, 1.0, 0.5069], ["Si", 0.8333, 0.3333, 0.5069], ["Si", 0.0, 0.6667, 0.5069], ["Si", 0.0, 0.1667, 0.5069], ["C", 0.1667, 0.6667, 0.4926], ["C", 0.3333, 0.0, 0.4926], ["C", 0.1667, 0.1667, 0.4926], ["C", 0.3333, 0.5, 0.4926], ["C", 0.5, 0.8333, 0.4926], ["C", 0.5, 0.3333, 0.4926], ["C", 0.6667, 0.6667, 0.4926], ["C", 0.8333, 0.0, 0.4926], ["C", 0.6667, 0.1667, 0.4926], ["C", 0.8333, 0.5, 0.4926], ["C", 0.0, 0.8333, 0.4926], ["C", 0.0, 0.3333, 0.4926], ["Si", 0.1667, 0.6667, 0.4498], ["Si", 0.3333, 0.0, 0.4498], ["Si", 0.1667, 0.1667, 0.4498], ["Si", 0.3333, 0.5, 0.4498], ["Si", 0.5, 0.8333, 0.4498], ["Si", 0.5, 0.3333, 0.4498], ["Si", 0.6667, 0.6667, 0.4498], ["Si", 0.8333, 0.0, 0.4498], ["Si", 0.6667, 0.1667, 0.4498], ["Si", 0.8333, 0.5, 0.4498], ["Si", 0.0, 0.8333, 0.4498], ["Si", 0.0, 0.3333, 0.4498], ["C", 1.0, 0.5, 0.4357], ["C", 0.1667, 0.8333, 0.4357], ["C", 0.0, 0.0, 0.4357], ["C", 0.1667, 0.3333, 0.4357], ["C", 0.3333, 0.6667, 0.4357], ["C", 0.3333, 0.1667, 0.4357], ["C", 0.5, 0.5, 0.4357], ["C", 0.6667, 0.8333, 0.4357], ["C", 0.5, 1.0, 0.4357], ["C", 0.6667, 0.3333, 0.4357], ["C", 0.8333, 0.6667, 0.4357], ["C", 0.8333, 0.1667, 0.4357], ["Si", 1.0, 0.5, 0.3928], ["Si", 0.1667, 0.8333, 0.3928], ["Si", 0.0, 0.0, 0.3928], ["Si", 0.1667, 0.3333, 0.3928], ["Si", 0.3333, 0.6667, 0.3928], ["Si", 0.3333, 0.1667, 0.3928], ["Si", 0.5, 0.5, 0.3928], ["Si", 0.6667, 0.8333, 0.3928], ["Si", 0.5, 1.0, 0.3928], ["Si", 0.6667, 0.3333, 0.3928], ["Si", 0.8333, 0.6667, 0.3928], ["Si", 0.8333, 0.1667, 0.3928], ["C", 0.1667, 0.6667, 0.3785], ["C", 0.3333, 0.0, 0.3785], ["C", 0.1667, 0.1667, 0.3785], ["C", 0.3333, 0.5, 0.3785], ["C", 0.5, 0.8333, 0.3785], ["C", 0.5, 0.3333, 0.3785], ["C", 0.6667, 0.6667, 0.3785], ["C", 0.8333, 0.0, 0.3785], ["C", 0.6667, 0.1667, 0.3785], ["C", 0.8333, 0.5, 0.3785], ["C", 0.0, 0.8333, 0.3785], ["C", 0.0, 0.3333, 0.3785], ["H", 0.1667, 0.6667, 0.3542], ["H", 0.3333, 0.0, 0.3542], ["H", 0.1667, 0.1667, 0.3542], ["H", 0.3333, 0.5, 0.3542], ["H", 0.5, 0.8333, 0.3542], ["H", 0.5, 0.3333, 0.3542], ["H", 0.6667, 0.6667, 0.3542], ["H", 0.8333, 0.0, 0.3542], ["H", 0.6667, 0.1667, 0.3542], ["H", 0.8333, 0.5, 0.3542], ["H", 0.0, 0.8333, 0.3542], ["H", 0.0, 0.3333, 0.3542], ["Si", 0.998, 0.5001, 0.0004], ["Si", 0.1652, 0.8308, 0.0008], ["Si", 0.0004, 0.995, 0.0018], ["Si", 0.1619, 0.3335, 0.9998], ["Si", 0.3295, 0.6653, 0.9993], ["Si", 0.3298, 0.1646, 0.0009], ["Si", 0.495, 0.4954, 0.9987], ["Si", 0.6653, 0.8396, 0.9968], ["Si", 0.4952, 0.0007, 0.0011], ["Si", 0.6654, 0.3306, 0.001], ["Si", 0.8323, 0.6626, 0.9982], ["Si", 0.831, 0.1637, 0.9991], ["C", 0.1652, 0.6647, 0.0146], ["C", 0.3295, 0.9989, 0.015], ["C", 0.1637, 0.1672, 0.0144], ["C", 0.331, 0.4987, 0.0136], ["C", 0.4976, 0.8323, 0.0131], ["C", 0.4987, 0.3322, 0.0141], ["C", 0.6645, 0.6673, 0.0106], ["C", 0.8328, 0.9987, 0.0136], ["C", 0.6661, 0.1645, 0.0145], ["C", 0.8318, 0.4993, 0.0143], ["C", 0.9968, 0.8279, 0.0147], ["C", 0.9961, 0.3319, 0.0136], ["Si", 0.1664, 0.6662, 0.0571], ["Si", 0.3325, 0.9998, 0.0573], ["Si", 0.1661, 0.1672, 0.0571], ["Si", 0.3329, 0.4997, 0.0566], ["Si", 0.4997, 0.8327, 0.0564], ["Si", 0.4998, 0.3333, 0.0569], ["Si", 0.6664, 0.6672, 0.0556], ["Si", 0.8327, 0.9995, 0.0567], ["Si", 0.667, 0.1663, 0.0571], ["Si", 0.8334, 0.5004, 0.057], ["Si", 0.9989, 0.8316, 0.0571], ["Si", 0.9991, 0.3327, 0.0568], ["C", 0.1667, 0.5, 0.0712], ["C", 0.3333, 0.8333, 0.0712], ["C", 0.1667, 1.0, 0.0712], ["C", 0.3333, 0.3333, 0.0712], ["C", 0.5, 0.6667, 0.0712], ["C", 0.5, 0.1667, 0.0712], ["C", 0.6667, 0.5, 0.0712], ["C", 0.8333, 0.8333, 0.0712], ["C", 0.6667, 1.0, 0.0712], ["C", 0.8333, 0.3333, 0.0712], ["C", 0.0, 0.6667, 0.0712], ["C", 0.0, 0.1667, 0.0712], ["Si", 0.1667, 0.5, 0.1141], ["Si", 0.3333, 0.8333, 0.1141], ["Si", 0.1667, 1.0, 0.1141], ["Si", 0.3333, 0.3333, 0.1141], ["Si", 0.5, 0.6667, 0.1141], ["Si", 0.5, 0.1667, 0.1141], ["Si", 0.6667, 0.5, 0.1141], ["Si", 0.8333, 0.8333, 0.1141], ["Si", 0.6667, 1.0, 0.1141], ["Si", 0.8333, 0.3333, 0.1141], ["Si", 0.0, 0.6667, 0.1141], ["Si", 0.0, 0.1667, 0.1141], ["C", 0.1667, 0.6667, 0.1284], ["C", 0.3333, 0.0, 0.1284], ["C", 0.1667, 0.1667, 0.1284], ["C", 0.3333, 0.5, 0.1284], ["C", 0.5, 0.8333, 0.1284], ["C", 0.5, 0.3333, 0.1284], ["C", 0.6667, 0.6667, 0.1284], ["C", 0.8333, 0.0, 0.1284], ["C", 0.6667, 0.1667, 0.1284], ["C", 0.8333, 0.5, 0.1284], ["C", 0.0, 0.8333, 0.1284], ["C", 0.0, 0.3333, 0.1284], ["Si", 0.1667, 0.6667, 0.1712], ["Si", 0.3333, 0.0, 0.1712], ["Si", 0.1667, 0.1667, 0.1712], ["Si", 0.3333, 0.5, 0.1712], ["Si", 0.5, 0.8333, 0.1712], ["Si", 0.5, 0.3333, 0.1712], ["Si", 0.6667, 0.6667, 0.1712], ["Si", 0.8333, 0.0, 0.1712], ["Si", 0.6667, 0.1667, 0.1712], ["Si", 0.8333, 0.5, 0.1712], ["Si", 0.0, 0.8333, 0.1712], ["Si", 0.0, 0.3333, 0.1712], ["C", 1.0, 0.5, 0.1853], ["C", 0.1667, 0.8333, 0.1853], ["C", 0.0, 0.0, 0.1853], ["C", 0.1667, 0.3333, 0.1853], ["C", 0.3333, 0.6667, 0.1853], ["C", 0.3333, 0.1667, 0.1853], ["C", 0.5, 0.5, 0.1853], ["C", 0.6667, 0.8333, 0.1853], ["C", 0.5, 1.0, 0.1853], ["C", 0.6667, 0.3333, 0.1853], ["C", 0.8333, 0.6667, 0.1853], ["C", 0.8333, 0.1667, 0.1853], ["Si", 1.0, 0.5, 0.2282], ["Si", 0.1667, 0.8333, 0.2282], ["Si", 0.0, 0.0, 0.2282], ["Si", 0.1667, 0.3333, 0.2282], ["Si", 0.3333, 0.6667, 0.2282], ["Si", 0.3333, 0.1667, 0.2282], ["Si", 0.5, 0.5, 0.2282], ["Si", 0.6667, 0.8333, 0.2282], ["Si", 0.5, 1.0, 0.2282], ["Si", 0.6667, 0.3333, 0.2282], ["Si", 0.8333, 0.6667, 0.2282], ["Si", 0.8333, 0.1667, 0.2282], ["C", 0.1667, 0.6667, 0.2425], ["C", 0.3333, 0.0, 0.2425], ["C", 0.1667, 0.1667, 0.2425], ["C", 0.3333, 0.5, 0.2425], ["C", 0.5, 0.8333, 0.2425], ["C", 0.5, 0.3333, 0.2425], ["C", 0.6667, 0.6667, 0.2425], ["C", 0.8333, 0.0, 0.2425], ["C", 0.6667, 0.1667, 0.2425], ["C", 0.8333, 0.5, 0.2425], ["C", 0.0, 0.8333, 0.2425], ["C", 0.0, 0.3333, 0.2425], ["H", 0.1667, 0.6667, 0.2668], ["H", 0.3333, 0.0, 0.2668], ["H", 0.1667, 0.1667, 0.2668], ["H", 0.3333, 0.5, 0.2668], ["H", 0.5, 0.8333, 0.2668], ["H", 0.5, 0.3333, 0.2668], ["H", 0.6667, 0.6667, 0.2668], ["H", 0.8333, 0.0, 0.2668], ["H", 0.6667, 0.1667, 0.2668], ["H", 0.8333, 0.5, 0.2668], ["H", 0.0, 0.8333, 0.2668], ["H", 0.0, 0.3333, 0.2668], ["O", 0.1122, 0.1166, 0.7711], ["Hf", 0.5056, 0.6052, 0.7525], ["Hf", 0.7094, 0.0274, 0.7505], ["Hf", 0.1764, 0.5118, 0.6904], ["O", 0.8791, 0.8991, 0.7898], ["Hf", 0.5679, 0.3041, 0.8763], ["O", 0.3194, 0.1694, 0.9643], ["O", 0.9675, 0.6381, 0.9085], ["O", 0.3899, 0.2582, 0.9013], ["O", 0.8848, 0.8705, 0.9137], ["O", 0.2284, 0.9061, 0.7937], ["O", 0.8528, 0.1269, 0.8382], ["O", 0.3234, 0.4275, 0.7656], ["O", 0.8344, 0.1617, 0.6592], ["Hf", 0.7191, 0.488, 0.8168], ["O", 0.2983, 0.4691, 0.9093], ["O", 0.6742, 0.8341, 0.6565], ["O", 0.6544, 0.3231, 0.6602], ["O", 0.9745, 0.7398, 0.7672], ["Hf", 0.3749, 0.378, 0.8099], ["O", 0.0621, 0.4706, 0.7714], ["O", 0.8394, 0.6525, 0.9602], ["O", 0.3121, 0.6523, 0.9621], ["O", 0.3878, 0.5638, 0.8329], ["Hf", 0.0296, 0.8206, 0.9321], ["O", 0.0467, 0.3286, 0.7143], ["Hf", 0.5551, 0.1283, 0.6915], ["Hf", 0.5818, 0.2539, 0.7589], ["O", 0.6181, 0.6413, 0.7133], ["O", 0.5416, 0.4243, 0.8441], ["O", 0.8137, 0.691, 0.833], ["O", 0.1592, 0.8233, 0.9642], ["Hf", 0.2039, 0.031, 0.6878], ["O", 0.1367, 0.778, 0.8502], ["O", 0.9993, 0.5005, 0.9627], ["O", 0.5607, 0.8016, 0.7666], ["Hf", 0.4125, 0.0392, 0.8123], ["Hf", 0.9877, 0.0936, 0.8117], ["O", 0.4856, 0.8928, 0.904], ["N", 0.7579, 0.3489, 0.8482], ["O", 0.3454, 0.1651, 0.6574], ["Hf", 0.945, 0.5538, 0.7513], ["O", 0.1923, 0.9294, 0.9019], ["Hf", 0.8427, 0.2414, 0.8741], ["Hf", 0.2432, 0.4617, 0.8639], ["O", 0.1566, 0.3401, 0.9614], ["N", 0.3947, 0.0903, 0.8582], ["Hf", 0.6438, 0.4863, 0.6883], ["O", 0.1292, 0.3123, 0.8057], ["Hf", 0.8104, 0.4445, 0.9317], ["Sr", 0.6226, 0.7827, 0.8222], ["Sr", 0.3234, 0.8245, 0.7467], ["O", 0.1598, 0.8448, 0.6582], ["Hf", 0.3142, 0.3098, 0.9367], ["Hf", 0.2155, 0.0975, 0.8751], ["Hf", 0.3388, 0.8753, 0.8741], ["O", 0.6705, 0.8659, 0.9592], ["Hf", 0.1662, 0.5286, 0.9323], ["N", 0.0384, 0.4087, 0.8518], ["Hf", 0.0012, 0.679, 0.686], ["O", 0.9592, 0.5741, 0.8178], ["O", 0.676, 0.4752, 0.9055], ["O", 0.5435, 0.3173, 0.7162], ["O", 0.6967, 0.185, 0.7261], ["O", 0.0708, 0.9938, 0.8387], ["O", 0.2115, 0.6379, 0.8886], ["O", 0.8294, 0.1516, 0.9612], ["O", 0.1524, 0.3375, 0.6598], ["O", 0.673, 0.2242, 0.9068], ["O", 0.5446, 0.9189, 0.7107], ["Hf", 0.9654, 0.1378, 0.6893], ["O", 0.0071, 0.9815, 0.9647], ["O", 0.4771, 0.4793, 0.9612], ["O", 0.9583, 0.3942, 0.9086], ["N", 0.7711, 0.3991, 0.7778], ["O", 0.8199, 0.6413, 0.6584], ["O", 0.0248, 0.5243, 0.6586], ["O", 0.4467, 0.8874, 0.8359], ["O", 0.3594, 0.6049, 0.7171], ["O", 0.5836, 0.5532, 0.7891], ["O", 0.5421, 0.0546, 0.7749], ["O", 0.4939, 0.0107, 0.9647], ["O", 0.7938, 0.0657, 0.902], ["Hf", 0.0193, 0.7995, 0.8143], ["Hf", 0.9304, 0.3547, 0.8076], ["N", 0.1086, 0.6262, 0.7161], ["O", 0.2509, 0.2835, 0.8513], ["O", 0.1364, 0.136, 0.7135], ["O", 0.0418, 0.855, 0.7109], ["Hf", 0.9813, 0.94, 0.7468], ["Hf", 0.1004, 0.2976, 0.7577], ["Hf", 0.0094, 0.5783, 0.8662], ["O", 0.3457, 0.6681, 0.6593], ["O", 0.0185, 0.0185, 0.659], ["O", 0.6767, 0.3321, 0.9644], ["N", 0.8474, 0.9915, 0.7232], ["Hf", 0.9302, 0.0582, 0.9319], ["O", 0.5026, 0.9971, 0.6564], ["O", 0.51, 0.5092, 0.6586], ["O", 0.827, 0.5466, 0.7135], ["Hf", 0.5295, 0.7532, 0.6884], ["Sr", 0.6366, 0.6702, 0.9246], ["Hf", 0.6236, 0.0371, 0.9318], ["N", 0.4544, 0.2443, 0.7944], ["N", 0.8815, 0.1742, 0.7773], ["O", 0.3627, 0.0307, 0.7122], ["O", 0.1183, 0.164, 0.9106]]}, "definitions": "The barrier for holes is the channel's valence edge less the insulator's, and that for electrons is the insulator's conduction edge less the channel's. By our own rule, the glass's valence edge passes over one filled level for every 20 anions, which in oxides usually puts it 0.2 to 0.7 eV under the highest, and with nitrogen can put it further. Its conduction edge passes over up to as many empty levels that are spread over fewer than ten atoms.", "run_times": ["r²SCAN and HSE06 on the channel's crystal (8 atoms): 8 s on 16 vCPUs (Intel Xeon).", "melt, quench and vibrations of the glass with PET-MAD, 6 runs (101 atoms): 3,575 to 3,692 s each on 4 vCPUs (AMD EPYC).", "r²SCAN relaxation of the glass in the DFT code, 6 runs (101 atoms): 196 to 659 s each on 16 vCPUs (AMD EPYC, Intel Xeon).", "levels of the glass in the DFT code, once with HSE06 and twice with dielectric-dependent PBE0, 6 runs (101 atoms): 480 to 1,556 s each on 16 vCPUs (AMD EPYC, Intel Xeon).", "melt and quench of the insulator on the channel with PET-MAD, 10 runs (275 atoms): 1,076 to 1,880 s each on 16 vCPUs (AMD EPYC).", "r²SCAN relaxation of the stack in the DFT code, 10 runs (371 atoms): 205 to 982 s each on 16 vCPUs (AMD EPYC, Intel Xeon)."]}